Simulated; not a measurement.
{"formula": "Ni2RuRh", "space_group": "I-4m2", "property": "Bader charges", "method": {"name": "r²SCAN, with Bader's analysis of the density", "program": "our DFT code", "known_error": "In our tests on over 100 crystals, our DFT code's and VASP's mean charges of an element differed by 0.01 e in the median, and by about 0.3 e at most, in perchlorates, where our DFT code's match a calculation with all the electrons."}, "notes": ["A Bader charge is not an oxidation state: in a salt it's usually smaller, and in an alloy it also counts how the atoms share the space.", "Our own script averages the atoms' charges, and gives any maximum of the density on a bond between two like atoms of a non-metal or metalloid to those atoms.", "Electrons between the atoms, as in an electride, count as an atom's unless the density has a maximum there."], "structure": {"cell": {"a": 3.594, "c": 7.464}, "sites": [["Ni", "2a", 0, 0, 0], ["Ni", "2c", 0, 0.5, 0.25], ["Ru", "2b", 0, 0, 0.5], ["Rh", "2d", 0, 0.5, 0.75]], "relaxed_in": "r²SCAN", "starting_structure": "a calculated one from the Alexandria database"}, "values": {"mean_charges_e": {"Ni": 0.08, "Ru": 0.06, "Rh": -0.23}, "mean_basin_volumes_Å3": {"Ni": 10.2, "Ru": 13.8, "Rh": 13.9}}, "ground_state": {"method": "r²SCAN", "program": "our DFT code", "energy_above_hull_meV_per_atom": 74, "magnetic_order": "none"}, "run_times": {"this_property": ["Our DFT code, r²SCAN single point with Bader charges (4 atoms, 4,500 k-points): 66 s on 4 vCPUs (Intel Xeon)."]}}